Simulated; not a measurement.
{"formula": "Sc4Hf2Zr", "space_group": "Immm", "property": "plasma frequency and Fermi velocity", "method": {"name": "r²SCAN", "program": "The DFT code and BoltzTraP2 26.3.1", "known_error": "In our tests on 28 metals, its plasma frequencies missed the measured ones by 13% in the median and were mostly too high, most of all in the magnets Fe and FeSn, at 1.7 and 2.6 times the measured."}, "notes": ["BoltzTraP2 interpolated the bands from 523 irreducible k-points. The sums over the Fermi surface are at 300 K, without spin–orbit coupling. The plasma frequency is Drude's, unscreened. All electrons are taken to have one mean free path λ, which isn't calculated. Correlations that make electrons heavier are left out.", "These are the figures of the magnetic order that is given, and can change much with that order."], "caution": "The crystal's structure or ground state is in some doubt; see the notes after the results.", "values": {"plasma_frequency_eV": 2.61, "rms_fermi_velocity_1e5_m_per_s": 2.79, "resistivity_times_mean_free_path_1e-16_ohm_m2": 21.5, "lowest_plasma_frequency_eV": 1.65, "highest_plasma_frequency_eV": 3.46, "resistivity_times_mean_free_path_along_best_axis_1e-16_ohm_m2": 13.3, "resistivity_times_mean_free_path_along_worst_axis_1e-16_ohm_m2": 45.3, "spin_polarisation_of_current_percent": 6}, "structure": {"cell": {"a": 3.196, "b": 5.014, "c": 20.709}, "sites": [["Sc", "4i", 0, 0, 0.1398], ["Sc", "4i", 0, 0, 0.2957], ["Hf", "4j", 0.5, 0, 0.4323], ["Zr", "2b", 0, 0.5, 0.5]], "relaxed_in": "r²SCAN", "starting_structure": "a calculated one from the Alexandria database"}, "ground_state": {"method": "r²SCAN", "program": "dft", "energy_above_hull_meV_per_atom": 54, "magnetic_order": "ferromagnetic", "kind_of_order_is_decided_in_this_method": false}, "notes_on_the_results": {"notes": ["The plasma frequency is 3.46 eV along a, 2.39 along b and 1.65 along c, with a root mean square of 2.61.", "The resistivity times λ is 13.3 × 10⁻¹⁶ Ω m² along a, 23.5 along b and 45.3 along c, with a harmonic mean of 21.5.", "The mean plasma frequency is 1.90 eV for the majority spin and 1.79 eV for the minority spin, which add in squares. In these sums the two spins have 0.37 and 0.42 states per eV and atom, with root-mean-square velocities of 2.98 and 2.61 × 10⁵ m/s. With one relaxation time, the current's spin polarisation is 6%, in favour of the majority spin.", "The remaining notes are on the crystal's structure and ground state.", "The magnetic order is undecided, since the lowest states are too close to rank with confidence. DFT often gives a metal weak moments that the real one lacks, so this one's may not be real."]}, "run_times": {"this_property": ["r²SCAN single point with band energies, 5 runs (7 atoms, 640 k-points, spin-polarised): from 22 s (bands at 268 k-points) to 72 s (bands at 320 k-points) on 16 vCPUs, summing to 3.3 min.", "BoltzTraP2, band interpolation and Boltzmann transport, 3 runs (7 atoms, 16 bands): from 4 s (80 irreducible k-points) to 6 s (523 irreducible k-points) on 4 vCPUs (AMD EPYC), summing to 15 s.", "Together these used 53 vCPU-minutes."]}}